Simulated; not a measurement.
{"formula": "K3VF6", "space_group": "C2/m", "property": "lattice thermal conductivity", "of": {"temperature_K": 300}, "method": {"name": "harmonic phonons by finite displacements in r²SCAN+U", "program": "Our DFT code for the forces and phonopy 4.13 for the interpolation, with our own scripts for the force constants and sums", "known_error": "In our tests of r²SCAN, 11 of 136 crystals with a measured structure had an imaginary mode, and in 7 crystals whose lowest mode was at 20i to 73i cm⁻¹, VASP's lay within 9 cm⁻¹ of it."}, "notes": ["Wavevectors q are in the reciprocal axes of the conventional cell.", "The remaining notes are on the crystal's structure and ground state.", "In our tests on five chlorides and bromides, the gap in r²SCAN with a U was up to 1.5 eV too narrow. We have tested no fluoride, whose gap may be several eV too narrow.", "r²SCAN+U can choose the wrong magnetic order, or give one to a crystal that really has none.", "With a U, an order of the d orbitals can distort a crystal far more than it really does."], "caution": "Some of these results are doubtful; see the notes after them.", "values": {"conductivity_W_per_m_K": null}, "structure": {"cell": {"a": 10.429, "b": 6.074, "c": 6.266, "beta": 123.52}, "sites": [["K", "2a", 0, 0, 0], ["K", "4i", 0.241, 0, 0.7279], ["V", "2d", 0, 0.5, 0.5], ["F", "4i", 0.2918, 0, 0.1943], ["F", "8j", 0.0577, 0.2744, 0.347]], "relaxed_in": "r²SCAN+U (U = 1 eV on V)", "starting_structure": "a calculated one from the Materials Cloud three-dimensional crystals database, as copied in the data set Massive Atomic Diversity"}, "ground_state": {"method": "r²SCAN+U", "program": "our DFT code", "energy_above_hull_meV_per_atom": 5, "magnetic_order": "ferromagnetic", "kind_of_order_is_decided_in_this_method": false}, "notes_on_the_results": {"notes": ["No conductivity was calculated, since the Boltzmann equation needs every phonon to be real.", "There are imaginary modes at 4 of the 6 wavevectors that were calculated. The lowest calculated mode is 50i cm⁻¹ at the zone-boundary point q = (1, 0, 0). It has 57% of its kinetic energy on F and 43% on K. So the crystal would distort at 0 K, unless zero-point motion prevents it. Heat can make such a structure stable, which harmonic phonons can't show.", "Its d or f orbitals are ordered, and how its modes split depends on which of their states the search found.", "The remaining notes are on the crystal's structure and ground state.", "The crystal's relaxation moved far from the starting structure.", "The crystal's relaxation began in space group Fm-3m with 10 atoms in the primitive cell, and didn't keep that symmetry.", "The crystal lies 5 meV per atom above another structure of this formula, one built by analogy in space group P2_1/c.", "The magnetic order is undecided, since the lowest states are too close to rank with confidence."]}, "run_times": {"this_property": ["Our DFT code, r²SCAN+U single point, 85 runs (spin-polarised): from 12 s (10 atoms, 192 k-points) to 97 s (20 atoms, 96 k-points) on 16 vCPUs, summing to 67 min.", "Our DFT code, PBEsol+U single point, 5 runs (10 atoms, spin-polarised): from 6 s (3×3×3 k-mesh, light settings) to 21 s (6×6×6 k-mesh) on 4 vCPUs (AMD EPYC), summing to 54 s.", "Our DFT code, PBEsol+U search for the lowest filling of the orbitals, 2 runs (10 atoms, 16 k-points, spin-polarised, light settings): 5 to 34 s each on 4 vCPUs (AMD EPYC).", "Our DFT code, PBEsol+U relaxation (10 atoms, 60 k-points, spin-polarised, 5 steps): 18 s on 4 vCPUs (AMD EPYC).", "Our DFT code, PBEsol+U single point with band energies (10 atoms, 6×6×6 k-mesh, bands at 116 k-points, spin-polarised): 17 s on 16 vCPUs (AMD EPYC).", "Our DFT code, PBEsol+U single point with band energies (10 atoms, 6×6×6 k-mesh, bands at 10 k-points, spin-polarised): 20 s on 4 vCPUs (AMD EPYC).", "Our DFT code, PBEsol+U DFPT permittivity and Born charges with their ground state (10 atoms, 96 k-points, further k-points of its own for the field's response, spin-polarised): 59 s on 16 vCPUs (AMD EPYC).", "phonopy, phonon spectrum and thermal properties from given force constants (10 atoms): 3 s on 4 vCPUs (AMD EPYC).", "phonopy, phonon density of states from given force constants (10 atoms): 2 s on 4 vCPUs (AMD EPYC).", "Together these used 18 vCPU-hours."]}}